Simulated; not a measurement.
{"formula": "RbAl(SeO4)2", "space_group": "P-3m1", "property": "Bader charges", "method": {"name": "r²SCAN, with Bader's analysis of the density", "program": "our DFT code", "known_error": "In our tests on over 100 crystals, our DFT code's and VASP's mean charges of an element differed by 0.01 e in the median, and by about 0.3 e at most, in perchlorates, where our DFT code's match a calculation with all the electrons."}, "notes": ["Sites are numbered by element in the order of the structure's list, and are given only where an element's atoms differ by 0.05 e or more.", "A Bader charge is not an oxidation state: in a salt it's usually smaller, and in an alloy it also counts how the atoms share the space.", "Our own script averages the atoms' charges, and gives any maximum of the density on a bond between two like atoms of a non-metal or metalloid to those atoms.", "The remaining notes are on the crystal's structure and ground state.", "The gap in r²SCAN is typically 20 to 30% too narrow, by our tests."], "caution": "The crystal's structure or ground state is in some doubt; see the notes after the results.", "values": {"mean_charges_e": {"Rb": 0.91, "Al": 2.64, "Se": 3.12, "O": -1.22}, "charges_of_unlike_sites_e": {"O1": -1.1, "O2": -1.27}, "mean_basin_volumes_Å3": {"Rb": 26.3, "Al": 3.2, "Se": 8.2, "O": 16.6}}, "structure": {"cell": {"a": 5.254, "c": 7.998}, "sites": [["Rb", "1a", 0, 0, 0], ["Al", "1b", 0, 0, 0.5], ["Se", "2d", "1/3", "2/3", 0.2901], ["O", "2d", "1/3", "2/3", 0.0888], ["O", "6i", 0.1629, 0.8371, 0.3555]], "relaxed_in": "r²SCAN", "starting_structure": "a calculated one from the Materials Cloud three-dimensional crystals database, as copied in the data set Massive Atomic Diversity"}, "ground_state": {"method": "r²SCAN", "program": "our DFT code", "energy_above_hull_meV_per_atom": 62, "magnetic_order": "none"}, "notes_on_the_results": {"notes": ["The basins leave out 6% of the cell, where the density is under 0.001 electrons per bohr³.", "The remaining notes are on the crystal's structure and ground state.", "The crystal lies 62 meV per atom above another structure of this formula, one from Alexandria in space group P-3."]}, "run_times": {"this_property": ["Our DFT code, r²SCAN single point with Bader charges (12 atoms, 240 k-points): 12 s on 4 vCPUs (AMD EPYC)."]}}